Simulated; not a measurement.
{"formula": "TaNi2Sb2", "space_group": "Pnma", "property": "electric field gradients and quadrupole couplings", "method": {"name": "r²SCAN+rVV10", "program": "our DFT code", "known_error": "In our tests on 74 crystals, 83 quadrupole couplings of various elements lay typically 10% from the measured ones, and within 25% four times in five, though small ones can be far off."}, "notes": ["The gradients are for atoms at rest. Vzz is the tensor's principal value of largest size. A coupling is the size of eQVzz/h, for the isotope's tabulated quadrupole moment Q (Stone, IAEA, INDC(NDS)-0833, 2021). A site's number counts its element's sites in the structure's order.", "Spin–orbit coupling is left out, which can move the gradients at and beside Ta and Sb. In our tests it moved some heavy elements' by next to nothing, and Bi's in Bi₂Se₃ by over half."], "caution": "Some of these results are doubtful; see the notes after them.", "structure": {"cell": {"a": 6.444, "b": 3.252, "c": 18.212}, "sites": [["Ta", "4c", 0.1076, 0.25, 0.2277], ["Ni", "4c", 0.0905, 0.25, 0.6864], ["Ni", "4c", 0.1954, 0.25, 0.8154], ["Sb", "4c", 0.1036, 0.25, 0.4002], ["Sb", "4c", 0.3908, 0.25, 0.5899]], "relaxed_in": "r²SCAN+rVV10", "starting_structure": "a guess, made by putting other elements into another crystal's structure, and relaxing or resizing it with learned potentials"}, "values": {"sites": {"Ta": {"Vzz_1e21_V_per_m2": 15.3, "asymmetry": 0.64, "isotope": "181Ta", "quadrupole_coupling_size_MHz": 1171, "highest_NQR_line_MHz": 240}, "Ni1": {"Vzz_1e21_V_per_m2": 4.5, "asymmetry": 0.65, "isotope": "61Ni", "quadrupole_coupling_size_MHz": 17.6, "highest_NQR_line_MHz": 9.42}, "Ni2": {"Vzz_1e21_V_per_m2": 4.25, "asymmetry": 0.65, "isotope": "61Ni", "quadrupole_coupling_size_MHz": 16.7, "highest_NQR_line_MHz": 8.9}, "Sb1": {"Vzz_1e21_V_per_m2": -21.8, "asymmetry": 0.04, "Vzz_axis": "along c", "isotope": "121Sb", "quadrupole_coupling_size_MHz": 286, "highest_NQR_line_MHz": 85.8}, "Sb2": {"Vzz_1e21_V_per_m2": -24.3, "asymmetry": 0.35, "Vzz_axis": "along c", "isotope": "121Sb", "quadrupole_coupling_size_MHz": 320, "highest_NQR_line_MHz": 93.7}}}, "ground_state": {"method": "r²SCAN+rVV10", "program": "our DFT code", "energy_above_hull_meV_per_atom": 92, "magnetic_order": "none"}, "notes_on_the_results": {"notes": ["By Löwdin's projections, Sb1's p orbital along the axis of Vzz holds 1.27 electrons, and the two across it 1.02 each on average; Sb2's p orbital along the axis of Vzz holds 1.29 electrons, and the two across it 1.04 each on average. These counts move charge from anions to cations, so they compare only between sites with like neighbours, and to about 0.03 electron. In our tests such counts followed large changes of a gradient, but not always those of about 10%.", "The gradient at Ni1 and Ni2 is less sure than the known error says. In our repeats of gradients over 0.3 × 10²¹ V/m² that passed our other checks, our DFT code's and VASP's sizes differed by over a quarter at 17 of 48 sites of Ni and 12 of 44 of Ir, against 4% of all others.", "At Ta, Ni1 and Ni2, a coarser mesh of k-points may change the gradient by up to a quarter, or by 0.04 × 10²¹ V/m² where it is small."]}, "run_times": {"this_property": ["Our DFT code, r²SCAN+rVV10 single point with electric field gradients, 2 runs (20 atoms): 25 s (220 k-points) and 54 s (528 k-points) on 16 vCPUs (Intel Xeon).", "Our DFT code, r²SCAN+rVV10 single point (20 atoms, 220 k-points): 44 s on 16 vCPUs (Intel Xeon).", "Together these used 33 vCPU-minutes."]}}